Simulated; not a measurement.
{"material": "amorphous Ni₆₃W₂₀B₁₇", "nominal_atomic_percent": {"B": 17.0, "Ni": 63.0, "W": 20.0}, "how_its_cells_were_made": "The learned potential PET-MAD-S 1.6 cooled 6 melts of about 100 atoms (starting temperature 3700 to 4200 K) at 100 to 110 K/ps, with its pressure corrected to DFT's, to 45% of their starting temperature, and then to 300 K in a few ps. VASP, in r²SCAN at one k-point, without spin, then relaxed each glass's atoms and volume at 0 K. So fast a quench leaves more disorder than a real glass has, and the composition may really crystallise or unmix.", "cell": "Number 4 of 6. One cell's values scatter about the glass's.", "atoms_in_the_cell": {"B": 18, "Ni": 64, "W": 20}, "structure": {"method": "A learned potential's quench, relaxed in r²SCAN by VASP.", "cubic_cell_side_angstrom": 10.306, "positions_angstrom": {"B": [[3.12, 2.42, 6.98], [2.98, 3.19, 10.29], [6.69, 3.65, 0.35], [2.48, 9.1, 1.29], [5.81, 3.43, 4.34], [7.83, 7.1, 2.79], [5.28, 0.17, 1.6], [8.96, 0.23, 6.63], [6.23, 1.64, 7.26], [3.05, 5.83, 2.55], [9.42, 3.58, 3.55], [4.73, 6.38, 2.73], [7.4, 4.45, 7.41], [3.78, 1.0, 4.25], [1.31, 7.4, 8.73], [5.37, 9.02, 5.8], [1.39, 8.95, 3.79], [4.75, 4.63, 5.19]], "Ni": [[6.87, 10.2, 6.68], [1.99, 8.62, 7.28], [3.69, 2.9, 4.86], [2.22, 4.59, 1.28], [2.19, 1.16, 5.76], [7.1, 8.09, 4.61], [9.51, 6.63, 1.46], [8.09, 3.89, 5.13], [8.31, 10.11, 4.7], [2.82, 0.62, 8.02], [3.42, 7.32, 8.88], [3.9, 6.97, 6.49], [2.87, 5.3, 4.72], [4.37, 6.44, 0.75], [1.56, 3.49, 6.0], [5.8, 1.81, 0.64], [0.46, 9.66, 5.63], [5.15, 1.89, 3.07], [4.6, 0.98, 6.29], [7.77, 7.75, 0.46], [4.47, 4.42, 3.0], [6.36, 7.85, 7.05], [8.18, 4.49, 9.6], [3.62, 10.17, 2.56], [8.44, 8.88, 2.45], [1.78, 9.16, 9.73], [10.15, 10.17, 3.32], [6.84, 1.74, 4.85], [0.65, 8.45, 1.95], [8.46, 0.89, 8.72], [10.17, 9.53, 8.07], [8.15, 2.21, 6.82], [6.73, 2.77, 8.79], [0.24, 5.35, 5.16], [8.64, 8.54, 6.48], [3.84, 4.36, 6.98], [4.26, 8.9, 0.43], [5.95, 3.35, 6.44], [4.79, 7.63, 4.4], [5.86, 7.61, 9.43], [5.54, 10.04, 4.13], [9.92, 7.82, 9.72], [10.25, 7.05, 7.18], [4.38, 9.07, 7.54], [9.72, 1.9, 2.26], [2.97, 7.83, 2.84], [3.15, 2.42, 2.08], [4.3, 2.65, 8.68], [1.67, 7.35, 5.15], [1.88, 3.19, 8.5], [1.3, 0.39, 1.46], [9.84, 2.87, 9.29], [1.08, 6.12, 2.95], [0.84, 0.96, 9.49], [1.76, 1.19, 3.58], [6.88, 9.91, 0.45], [8.18, 2.14, 0.44], [3.16, 5.01, 9.38], [8.28, 6.19, 5.88], [5.95, 5.68, 6.48], [1.17, 2.63, 0.68], [8.87, 5.48, 3.42], [7.79, 8.99, 8.75], [4.7, 3.87, 0.69]], "W": [[1.33, 3.61, 3.44], [9.78, 1.86, 4.86], [6.74, 5.67, 1.35], [7.32, 3.36, 2.61], [1.92, 5.72, 7.22], [9.69, 4.22, 1.34], [0.43, 5.31, 9.39], [5.5, 0.3, 8.92], [9.67, 4.27, 7.22], [5.89, 8.27, 2.23], [1.89, 6.88, 0.57], [3.12, 9.32, 5.15], [6.46, 5.69, 4.02], [3.32, 0.91, 0.08], [9.42, 10.04, 0.46], [5.67, 5.18, 9.02], [7.44, 0.77, 2.58], [8.04, 6.55, 8.39], [9.66, 7.7, 4.3], [0.36, 1.6, 7.27]]}}, "density": {"method": "The volume that VASP's r²SCAN gave after the learned potential's quench.", "known_error": "Against 31 measured amorphous metals it was 3% high on average, and its root-mean-square error in a change was 9%.", "g_per_cm3": 11.6}, "resistivity": {"method": "Calculated by the Kubo–Greenwood formula, in r²SCAN without spin, by our plane-wave PAW DFT code, at 500 eV on a shifted 3×3×3 mesh. The formula's delta function is broadened to a half-width of 0.1 eV at 1/e of its height. The conductivity is averaged over the axes. The structure is VASP's relaxed one, with no thermal motion, so the temperature enters only by the Fermi function. Spin–orbit coupling, localisation beyond the cell, and a real sample's impurities, voids and surfaces are left out.", "known_error": "It narrowly missed our bar on 93 measured amorphous metals with under 40% of Mn, Fe and Co. It was about 10% low on average, and the root-mean-square error of the logarithm was 26% (32% among films), against 53% for one constant. By a split made afterwards, the 71 that are based on transition metals give 21% against 28%, with 83% of clearly different pairs in the right order, where our bar is 85%. All ten that measure over 300 µΩ cm came out at 0.4 to 0.7 of that. Only one of the 93 held nitrogen, and none was a boride or phosphide of an early transition metal.", "at_300_k_microohm_cm": 149.0, "at_other_broadenings_microohm_cm": {"0.05 eV": 163.0, "0.2 eV": 145.0, "0.4 eV": 143.0}, "notes_on_the_results": {"cautions": ["Among the checked alloys that were calculated at 100 to 200 µΩ cm, one constant did as well as this method (22%), so a small difference from another such alloy may not be real."]}}, "density_of_states": {"method": "Our sums over the same levels, in r²SCAN without spin, by our plane-wave PAW DFT code, each broadened by exp(−x²/s²) with s = 0.15 eV, and counting both spins.", "known_error": "It wasn't checked against measurements. A measured Sommerfeld coefficient is larger than the bare one, by the electrons' coupling to vibrations and spins.", "at_the_fermi_level_per_ev_and_atom": 0.71}, "run_times": ["r²SCAN ground state and Kubo–Greenwood sums in our DFT code (102 atoms): 168 s on 16 vCPUs (AMD EPYC)."]}